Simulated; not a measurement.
{"formula": "Ag2MgSiS4", "space_group": "I-4", "property": "doping limits", "method": {"name": "r²SCAN supercells of the charged native defects, at one k-point, corrected for their size, and set against HSE06's band edges", "program": "VASP 6.6.1, with our DFT code for the band edges and the permittivity, and pydefect 0.10.1 for the correction", "known_error": "Where two crystals' limits differed by 0.75 eV or more, the one with the lower value had reached the higher measured carrier density in 26 of 26 p-type pairs, mostly against three oxides, and 36 of 47 n-type ones, and in wide gaps the limits can be too hopeful by 0.7 eV or more."}, "notes": ["The limits are from vacancies of Ag, Mg, Si and S; the vacancy of a whole SiS₄ ion; interstitial Ag, Mg, Si and S; the antisites S on Ag, S on Mg, S on Si, Ag on S, Mg on S, Mg on Ag, Si on Ag, Si on Mg, Ag on Mg, Mg on Si and Si on S. Net charges are in brackets, with any spin. With its electrons paired, each is taken at its usual charges, or, if it has none, at growing charges of both signs, up to one that is too great for it, and beyond 4 only as far as its ions' full charges lead. Unpaired electrons are tried where one of those states has a level for them. A listed state needn't be the defect's stable one anywhere in the gap, and at a high charge may include carriers that the host traps beside it. No molecular ion was calculated as an interstitial. The supercell has 48 atoms, and its images lie 10.5 Å apart. There, at one mean-value k-point, away from Γ, VASP relaxed 76 defect structures with PBEsol, and then, with r²SCAN, each defect's best at each charge that it held. A relaxation stops, often at its first step in the second functional, once it is predicted to gain under 4 meV more in the first or 8 meV in the second, and that gain is counted. One that runs out of steps may have up to 50 meV left. The size correction (after Kumagai and Oba) uses a static permittivity of 7.3 to 7.9 by axis.", "A limit is the Fermi level at which the first of these native defects costs nothing, and says nothing of whether a dopant dissolves or is shallow.", "The remaining notes are on the crystal's structure and ground state.", "r²SCAN puts Cu's and Ag's filled d levels too high, so such a compound's gap is typically 0.6 to 1.1 eV too narrow, and can close."], "structure": {"cell": {"a": 5.714, "c": 10.617}, "sites": [["Ag", "2a", 0, 0, 0], ["Ag", "2c", 0, 0.5, 0.25], ["Mg", "2b", 0, 0, 0.5], ["Si", "2d", 0, 0.5, 0.75], ["S", "8g", 0.2088, 0.276, 0.6348]], "relaxed_in": "r²SCAN", "starting_structure": "a calculated one from the Alexandria database"}, "values": {"host_band_gap_eV": 2.93, "p_type_limit_above_valence_band_eV": 0.39, "n_type_limit_below_conduction_band_eV": 1.39, "growth_for_these_limits": "the best for each doping"}, "ground_state": {"method": "r²SCAN", "program": "our DFT code", "energy_above_hull_meV_per_atom": 6, "magnetic_order": "none"}, "notes_on_the_results": {"notes": ["Aligned by the mean electrostatic potential, HSE06's valence-band top lies 0.53 eV below r²SCAN's, and its conduction-band bottom 0.16 eV above r²SCAN's, whose gap is 2.24 eV with the supercell's settings. The chemical potentials are bounded by the crystal's competing phases, calculated in our DFT code with r²SCAN at 0 K. Any lower form of its own formula is ignored. These energies put the crystal 6 meV per atom above its competing phases of other formulas, which is within the functional's error, so it is taken as level with them, which narrows the chemical potentials' range or fixes them.", "p-type limit: 0.39 eV, counted from the valence-band top into the gap. With the Fermi level there, Mg on Ag (+) costs nothing. This is with chemical potentials, counted from the elements at 0 K, of −0.26 eV for Ag, −3.49 eV for Mg, −2.32 eV for Si and 0.00 eV for S, in equilibrium with elemental S, solid Ag₁₀Si₃S₁₁ from the Materials Project, solid Ag₈SiS₆ from the Materials Project and solid Mg₂SiS₄ from the Materials Project.", "In that growth, with the Fermi level at the valence-band top, the formation energies, in the order in which the donors would pin it, are −0.39 eV for Mg on Ag (+), −0.19 eV for Si on Mg (2+), −0.01 eV for interstitial Ag (+), 1.25 eV for Si on Ag (3+), 0.99 eV for interstitial Mg (2+), 1.15 eV for the S vacancy (2+), 1.93 eV for Ag on S (3+), 1.65 eV for S on Si (2+), 0.85 eV for S on Ag (+), 3.51 eV for interstitial Si (4+), 3.83 eV for Mg on S (4+), 1.94 eV for S on Mg (2+), 3.91 eV for the SiS₄ vacancy (4+), 2.95 eV for interstitial Si (3+, spin 1/2), 2.27 eV for Si on Ag (2+, spin 1/2), 3.61 eV for Mg on S (3+, spin 1/2), 2.64 eV for Ag on S (2+, spin 1/2), 1.48 eV for S on Mg (+, spin 1/2), 1.73 eV for Si on Mg (+, spin 1/2), 3.47 eV for Mg on S (2+), 1.93 eV for S on Si (+, spin 1/2), 2.21 eV for Ag on S (+), 2.43 eV for the S vacancy (+, spin 1/2) and 3.18 eV for interstitial Mg (+, spin 1/2). Where a defect costs more at a greater charge, by these energies it never takes that charge with the Fermi level in the gap. For a lower form of Mg on S (4+) there is only a rough estimate from PBEsol, by which it would pin the Fermi level later. Mg on Ag (+) has 4 S at 2.45 Å, where Ag had 4 S at 2.54 Å.", "n-type limit: 1.39 eV, counted from the conduction-band bottom into the gap. With the Fermi level there, Ag on Mg (−) costs nothing. This is with chemical potentials, counted from the elements at 0 K, of 0.00 eV for Ag, −2.96 eV for Mg, −1.27 eV for Si and −0.53 eV for S, in equilibrium with elemental Ag, solid Ag₁₀Si₃S₁₁ from the Materials Project, solid Ag₈SiS₆ from the Materials Project and solid Mg₂SiS₄ from the Materials Project.", "In that growth, with the Fermi level at the conduction-band bottom, the formation energies, in the order in which the acceptors would pin it, are −1.39 eV for Ag on Mg (−), −1.17 eV for the Ag vacancy (−), −1.86 eV for the Mg vacancy (2−), −0.74 eV for Mg on Si (2−), 0.10 eV for S on Mg (2−), 0.32 eV for the Mg vacancy (−, spin 1/2), 0.72 eV for interstitial S (2−), 1.45 eV for the Si vacancy (4−), 1.53 eV for the Si vacancy (3−, spin 1/2), 0.79 eV for Mg on Si (−, spin 1/2), 2.19 eV for the S vacancy (2−), 1.11 eV for S on Mg (−, spin 1/2), 4.75 eV for Ag on S (3−), 1.64 eV for interstitial S (−, spin 1/2), 3.53 eV for Si on S (2−), 1.83 eV for the S vacancy (−, spin 1/2), 3.83 eV for Ag on S (2−, spin 1/2), 7.26 eV for Mg on S (3−, spin 1/2), 5.56 eV for Mg on S (2−), 2.85 eV for Ag on S (−), 3.50 eV for Si on S (−, spin 1/2) and 5.70 eV for Mg on S (−, spin 1/2). Where a defect costs more at a greater charge, by these energies it never takes that charge with the Fermi level in the gap. For S on Mg (4−), a lower form of Ag on S (3−) and Mg on S (4−) there is only a rough estimate from PBEsol, by which each would pin the Fermi level later. Ag on Mg (−) has 4 S at 2.53 Å, where Mg had 4 S at 2.44 Å.", "HSE06 often falls short in a gap this wide. DD-RSH-CAM, a hybrid whose exact exchange follows the crystal's screening in r²SCAN, puts the band edges 3.6 eV apart, by our DFT code and without spin–orbit coupling. With its edges in place of HSE06's, the same defects would give a p-type limit of 0.86 eV and an n-type limit of 1.62 eV. In our tests on four oxides and nitrides, published n-type limits lay within about 0.2 eV of DD-RSH-CAM's, and three p-type ones between the two hybrids'.", "S on Ag (3+), S on Ag (2+), S on Mg (4+) and S on Mg (3+) are left out, since each doesn't hold that charge here, and takes electrons from the valence band or from distant atoms. S on Mg (3−) is left out, since it doesn't hold that charge here, and gives electrons to the conduction band or to distant atoms. Whether a defect holds a charge was tested only in PBEsol or r²SCAN, so a state that is left out might be held with the Fermi level between r²SCAN's band edge and HSE06's. The p-type limit lies beyond r²SCAN's own band edge, so such a state could pin the Fermi level sooner. A hole or an electron in a wide orbital that is made of a band's own states is taken to move with that band's edge from r²SCAN to HSE06. The formation energies above include that change, which is 1.05 eV for S on Mg (2+), 0.53 eV for S on Mg (+, spin 1/2) and 0.53 eV for the Mg vacancy (−, spin 1/2)."]}, "run_times": {"this_property": ["Our DFT code, r²SCAN single point (8 atoms, 4×4×4 k-mesh): 7 s on 4 vCPUs (Intel Xeon).", "Our DFT code, HSE06 single point with band energies (8 atoms, 4×4×4 k-mesh, bands at 1 k-point): 26 s on 16 vCPUs (Intel Xeon).", "Our DFT code, r²SCAN single point with band energies (8 atoms, 5×5×5 k-mesh, bands at 4 k-points): 6 s on 4 vCPUs (Intel Xeon).", "Our DFT code, r²SCAN DFPT Γ-point phonons, permittivity and Born charges with their ground state (8 atoms, 5×5×5 k-mesh, further k-points of its own for the field's response): 38 s on 16 vCPUs (Intel Xeon).", "pydefect, finite-size charge corrections, 124 runs: 2 to 4 s each on 4 vCPUs, summing to 5.4 min.", "Our DFT code, r²SCAN DFPT permittivity and Born charges with their ground state (8 atoms, 5×5×5 k-mesh, further k-points of its own for the field's response): 17 s on 16 vCPUs (AMD EPYC).", "Our DFT code, RPA@r²SCAN dielectric matrix at one q-point with its ground state (8 atoms, 4 k-points, 723 empty bands, 150 eV screening cutoff): 13 s on 16 vCPUs (Intel Xeon).", "Our DFT code, DD-RSH-CAM single point (8 atoms, 4×4×4 k-mesh): 33 s on 16 vCPUs (Intel Xeon).", "Our DFT code, DD-RSH-CAM's screened stand-in single point with band energies (8 atoms, 4×4×4 k-mesh, bands at 1 k-point): 48 s on 16 vCPUs (Intel Xeon).", "Its runs, timed or not, include those on the perfect crystal, and any on an element, but not those behind its hull of competing phases."]}}